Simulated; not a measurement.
{"formula": "Y2Mg3Ga4", "space_group": "Cmce", "property": "optical response and colour of a metal", "method": {"name": "r²SCAN", "program": "dft", "known_error": "In our tests on 21 metals, its reflectance near 633 nm missed the measured one by 4 percentage points in the median, but by 19 to 28 in copper, TiN and AuAl₂, and in an earlier test by 38 in VN."}, "notes": ["The spectrum is that of independent particles, without local fields or spin–orbit coupling. The free electrons' damping isn't calculated, but taken as 0.1 eV. The transitions between bands are smeared by 0.1 eV, and their lifetimes, which would smooth peaks and dips, are left out.", "A reflectance is a flat surface's at normal incidence, and the colour is that of its mirror reflection in daylight. They and ε are means over polarisations. The film is free-standing and has that mean ε, and the sunlight is AM1.5G. The sphere is far smaller than the wavelength, and a value for a range is a mean over photon energy.", "The lowest plasmon is taken as the first energy at which ε₁ rises through zero with an ε₂ under 2, or under 5 if that zero is sharp. The strongest peak of energy loss can lie far higher. Over 8 eV ε₁ often grazes zero, so the plasmon can be many eV wide, and another zero could have counted. Its energy hasn't been tested against measurement."], "values": {"unscreened_plasma_energy_of_free_electrons_eV": 3.42, "least_unscreened_plasma_energy_over_polarisations_eV": 2.66, "polarisation_of_plasmon_and_onset": "along c", "lowest_plasmon_eV": 13.26, "interband_onset_eV": null, "reflectance_percent": {"450 nm": 61, "550 nm": 62, "633 nm": 63, "650 nm": 63}, "permittivity_at_633_nm": {"ε1": -6.5, "ε2": 26}, "interband_ε2": {"0.5 eV": 85, "0.75 eV": 51, "1 eV": 41, "1.25 eV": 41, "1.5 eV": 34, "2 eV": 25, "3 eV": 14, "5 eV": 5.5}, "plasmonic_quality_−ε1/ε2_at_633_nm": 0.25, "colour_CIELAB": {"L*": 83, "a*": -1, "b*": 1, "C*": 1}, "sunlight_absorbed_by_an_opaque_piece_percent": 36, "daylight_through_a_10_nm_film_percent": 18, "width_of_hyperbolic_range_eV": 0.0, "absorption_of_a_small_sphere_in_water_um2_per_um3": {"400 to 700 nm": 13, "700 to 1350 nm": 4.0}, "mean_interband_ε2_from_800_to_2500_nm": 47}, "structure": {"cell": {"a": 6.006, "b": 16.431, "c": 7.614}, "sites": [["Y", "8f", 0, 0.0979, 0.4011], ["Mg", "4a", 0, 0, 0], ["Mg", "8e", 0.25, 0.2652, 0.25], ["Ga", "8e", 0.25, 0.4338, 0.25], ["Ga", "8f", 0, 0.1646, 0.0203]], "relaxed_in": "r²SCAN", "starting_structure": "a calculated one from the Alexandria database"}, "ground_state": {"method": "r²SCAN", "program": "dft", "energy_above_hull_meV_per_atom": 113, "magnetic_order": "none"}, "notes_on_the_results": {"notes": ["The free electrons' plasma energy is 3.42 eV (3.6 along a, 2.7 along b and 3.9 along c). The plasmon is given for light polarised along c, where the crystal conducts best. With the transitions between bands, the lowest plasmon lies at 13.26 eV, where that polarisation's ε₁ rises through zero and ε₂, with the free electrons' part, is 0.12.", "For light polarised along c, the ε₂ of the transitions between bands is already over 1 at 0.3 eV, the lowest energy that is looked at, so no onset is given. A clear window, in which it stays under 1 just above the plasmon, is looked for only where the plasmon lies under 5 eV.", "At 633 nm, depending on the polarisation, it reflects 64% along a, 60% along b and 65% along c, a contrast of 5 points.", "The absorption of a small sphere of it in water has no strong, clear peak between 0.5 and 5 eV, but rises to 87 μm² per μm³ by 5 eV. The sphere's plasmon needs ε₁ near −3.5 and a small ε₂.", "From 0.93 eV to 1.44 eV, ε₁ is negative for one polarisation and positive for another, and that is the widest of several such stretches. But to count as hyperbolic it has to be larger in size than ε₂ in both, and no such range is 0.05 eV wide. Within that stretch it comes nearest at 1.28 eV, where ε is −5.8 + 42i along a, 5.1 + 37i along b and −6.2 + 43i along c."]}, "run_times": {"this_property": ["r²SCAN single point with independent-particle optics (18 atoms, 160 k-points, 80-point k-mesh for the optics, 233 bands, k·p interpolation between the k-points): 86 s on 16 vCPUs (Intel Xeon)."]}}